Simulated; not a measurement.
{"formula": "PbZrF6", "space_group": "Cmme", "property": "Seebeck coefficient against doping and temperature", "of": {"carriers": "holes"}, "method": {"name": "Boltzmann equation at a constant relaxation time, on r²SCAN's bands with spin–orbit coupling", "program": "The DFT code and BoltzTraP2 26.3.1", "known_error": "In our only tests with gaps over 1 eV in r²SCAN, on three oxides and TiCoSb, whose gaps reach 2.2 eV, it fell short of all 14 measured coefficients, typically by a third."}, "notes": ["BoltzTraP2 interpolated the bands from 191 k-points that symmetry leaves distinct, and misses further points near the edges by about 1 meV.", "Each mass is that of one parabolic band with as many holes and the same conductivity or Seebeck coefficient.", "The values without an axis are for grains of all orientations side by side.", "While one sign of carrier conducts, the coefficient depends on how the relaxation time changes with energy, and not on its length. The second set of values has scattering in proportion to the density of states, which in doped crystals missed measurements by more, nearly always falling short, and sometimes had the wrong sign.", "The highest power factor is sought among the dopings of 10¹⁷ to 10²¹ per cm³ that give the coefficient the carriers' own sign, and leave the Fermi level within 0.5 eV of the gap.", "Doping only moves the Fermi level in the static crystal's bands, which is crude at 10²¹ per cm³. Phonon drag and polarons are left out, and whether the crystal can be so doped or so heated isn't calculated.", "The remaining notes are on the crystal's structure and ground state.", "The gap of a halide in r²SCAN is typically 25 to 35% too narrow, by our tests.", "With spin–orbit coupling a gap in r²SCAN is usually too narrow, so it needn't be nearer the real one than the gap without."], "values": {"net_doping_per_cm3": [1e+18, 1e+19, 1e+20, 1e+21], "seebeck_coefficient_microvolt_per_K": {"300 K": [567, 371, 195, 74], "600 K": [684, 486, 294, 125], "900 K": [739, 540, 344, 158]}, "seebeck_coefficient_with_scattering_by_density_of_states_microvolt_per_K": {"300 K": [476, 281, 112, 29], "600 K": [592, 395, 207, 60], "900 K": [659, 461, 267, 95]}, "seebeck_coefficient_by_axis_microvolt_per_K": {"a": {"300 K": [566, 370, 192, 63], "600 K": [676, 478, 284, 115], "900 K": [733, 535, 339, 156]}, "b": {"300 K": [569, 373, 197, 76], "600 K": [689, 491, 298, 130], "900 K": [744, 546, 350, 164]}, "c": {"300 K": [565, 370, 193, 73], "600 K": [681, 483, 290, 120], "900 K": [733, 535, 338, 150]}}, "conductivity_over_relaxation_time_1e18_per_ohm_m_s": {"300 K": [0.027, 0.27, 2.6, 22], "600 K": [0.023, 0.23, 2.3, 19], "900 K": [0.019, 0.19, 1.9, 16]}, "conductivity_over_relaxation_time_by_axis_1e18_per_ohm_m_s": {"a": {"300 K": [0.0051, 0.051, 0.49, 3.8], "600 K": [0.0042, 0.041, 0.4, 3.2], "900 K": [0.0033, 0.033, 0.32, 2.7]}, "b": {"300 K": [0.039, 0.39, 3.8, 33], "600 K": [0.034, 0.34, 3.3, 29], "900 K": [0.029, 0.29, 2.8, 25]}, "c": {"300 K": [0.037, 0.37, 3.6, 29], "600 K": [0.031, 0.31, 3.0, 25], "900 K": [0.025, 0.25, 2.4, 21]}}, "fermi_level_below_the_valence_band_top_eV": {"300 K": [-0.1, -0.04, 0.03, 0.16], "600 K": [-0.27, -0.15, -0.03, 0.14], "900 K": [-0.47, -0.29, -0.11, 0.1]}, "conductivity_mass_in_electron_masses": {"300 K": [1.0, 1.0, 1.1, 1.3], "600 K": [1.2, 1.2, 1.2, 1.5], "900 K": [1.5, 1.5, 1.5, 1.7]}, "seebeck_mass_in_electron_masses": {"300 K": [1.8, 1.8, 2.0, 2.6], "600 K": [2.2, 2.2, 2.2, 2.4], "900 K": [2.2, 2.2, 2.2, 2.2]}, "highest_power_factor_over_relaxation_time_1e10_W_per_m_K2_s": {"300 K": 13, "600 K": 31, "900 K": 41}, "doping_at_that_power_factor_per_cm3": {"300 K": 5e+20, "600 K": 7e+20, "900 K": 8e+20}, "seebeck_coefficient_at_that_power_factor_microvolt_per_K": {"300 K": 107, "600 K": 153, "900 K": 175}, "gap_of_these_bands_eV": 5.03}, "structure": {"cell": {"a": 7.542, "b": 11.221, "c": 5.334}, "sites": [["Pb", "4g", 0, 0.25, 0.4686], ["Zr", "4a", 0.25, 0, 0], ["F", "8m", 0, 0.0701, 0.1616], ["F", "16o", 0.1871, 0.1281, 0.7441]], "relaxed_in": "r²SCAN", "starting_structure": "a calculated one from the Materials Project"}, "ground_state": {"method": "r²SCAN", "program": "dft", "energy_above_hull_meV_per_atom": 0, "magnetic_order": "none"}, "notes_on_the_results": {"notes": ["The bands have a gap of 5.03 eV, against a gap of 5.62 eV without spin–orbit coupling.", "Within 0.3 eV of their top, the valence bands have maxima at the zone-boundary point k = (0, 1, 0) (one valley) and at the zone-boundary point k = (0, 0, 0.5) (one valley, 0.05 eV lower). Here k is in the reciprocal axes of the conventional cell. Valleys with a barrier of under 15 meV between them count as one."]}, "run_times": {"this_property": ["r²SCAN+SOC single point with band energies, 3 runs (16 atoms, 54 k-points): from 8 s (bands at 4 k-points) to 79 s (bands at 185 k-points) on 16 vCPUs, summing to 1.8 min.", "BoltzTraP2, band interpolation and Boltzmann transport (16 atoms, 7 bands, 191 irreducible k-points): 7 s on 4 vCPUs (AMD EPYC).", "BoltzTraP2, band interpolation and search for valleys (16 atoms, 7 bands, 191 irreducible k-points): 3 s on 4 vCPUs (AMD EPYC).", "Together these used 29 vCPU-minutes."]}}